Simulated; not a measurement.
{"formula": "GaN", "space_group": "P6_3mc", "property": "a dopant's or impurity's charge states, levels and formation energy", "of": {"defect": "Mo on Ga's site"}, "series": ["Guests on Ga's site in GaN (P6_3mc)", "Mo on Ga's site in different crystals"], "results": {"r²SCAN": {"method": {"name": "r²SCAN supercell at one k-point, searched from several starting structures in PBEsol, corrected for its size, and set against HSE06's band edges, with the energies of the states that are stable or nearly so from a larger supercell of 140 atoms", "program": "VASP 6.6.1 for the supercells and the alignment of the band edges, and our DFT code for the host's permittivities, gap in HSE06 and competing phases, with our own scripts for the search, the relaxations and the size correction", "known_error": "As it's run here, against 33 measured levels of 4d and 5d metals on a site (21 in Si or Ge), this method was 0.18 eV off on average, or 14% of the gap (35% at worst), and mostly too high, where guessing mid-gap is 26% off. Any that it didn't find in the gap (5) count as at its edge. That passed our mark. The tests of the method as it's run here weren't blind: the calculation, and our rules for which values count, were refined after results on those cases had been seen, though nothing was fitted to them. Formation energies were checked only for 8 interstitial 3d metals in Si, and were 0.43 eV (16%) from measured ones on average, and mostly too low.", "formation_energies": "They are VASP's, all lowered by 0.03 eV, which is our DFT code's difference from it on single points at a charge of +1, each with its own elements. That is because VASP's PAW files here are lighter."}, "values": {"host_band_gap_in_HSE06_eV": 3.21, "stable_charges": [3, 2, 1, 0], "further_charges_may_be_stable": true, "transition_levels": [{"charges": "+3/+2", "above_valence_band_eV": 1.02, "below_conduction_band_eV": 2.2}, {"charges": "+2/+1", "above_valence_band_eV": 1.4, "below_conduction_band_eV": 1.81}, {"charges": "+1/0", "above_valence_band_eV": null, "below_conduction_band_eV": null}], "formation_energy_with_fermi_level_at_valence_band_top_eV": {"+3": -2.29, "+2": -1.27, "+1": 0.13, "0": null}, "formation_energy_with_fermi_level_in_mid_gap_eV": 1.74, "growth_for_these_energies": {"favours_the_defect": "most", "chemical_potentials_from_elements_at_0_K_eV": {"Mo": -0.16, "Ga": -0.27}, "in_equilibrium_with": ["N₂ gas at 1000 K and 1 bar", "solid Mo₃Ga from the Materials Project"]}, "unpaired_electrons": {"+3": 0, "+2": 1, "+1": 2}}, "bader_charges": {"method": "Bader's partition of r²SCAN's density in our DFT code, on VASP's structures and spins, in units of e. They are usually much smaller than formal charges.", "by_the_cell's_charge": {"+3": {"guest": 2.3, "atom_that_it_replaces": 1.67, "nearest_neighbours": [{"element": "N", "count": 4, "mean_charge": -1.47, "in_the_perfect_crystal": -1.67}]}, "+2": {"guest": 2.09, "atom_that_it_replaces": 1.67, "nearest_neighbours": [{"element": "N", "count": 4, "mean_charge": -1.53, "in_the_perfect_crystal": -1.67}]}, "+1": {"guest": 1.85, "atom_that_it_replaces": 1.67, "nearest_neighbours": [{"element": "N", "count": 4, "mean_charge": -1.58, "in_the_perfect_crystal": -1.67}]}}}, "second_code": {"method": "Our DFT code repeated the stable states in r²SCAN as single points on VASP's structures and spins, with its own PAW files and its own energies of the elements. It then searched each for a lower electronic state, with the spin free and the atoms held. The structures, the band edges, any change in a larger supercell and any hydrogen-like estimate are taken from the first calculation, so those aren't checked.", "levels_above_valence_band": {"(+3/+2)": {"VASP_eV": 1.02, "dft_eV": 1.03, "difference_as_percent_of_the_gap": 0.3}, "(+2/+1)": {"VASP_eV": 1.4, "dft_eV": 1.4, "difference_as_percent_of_the_gap": -0.1}}, "formation_energy_from_the_elements_in_mid_gap": {"VASP_eV": 1.87, "dft_eV": 1.84, "difference_as_percent": -1.6}, "search_by_charge": {"+3": "It found no state more than 0.05 eV lower.", "+2": "It found no state more than 0.05 eV lower.", "+1": "It found no state more than 0.05 eV lower."}}, "g0w0": {"method": "Our DFT code ran G₀W₀ from r²SCAN, without spin–orbit coupling, on the host's own cell, with a k-mesh of 5×5×3, and on the defect's closed shells, with the supercell's 72 sites and one k-point. A closed shell's quasiparticle gives the level with the atoms held, and our own code corrects that for the cell's size, taking its charge as a point. VASP's energy of the relaxation that follows is added where an electron leaves, and subtracted where one arrives. A level that takes several electrons at once is the mean of its steps. These levels weren't converged in the cell's size or checked against measurements, and a d or f level can depend strongly on the functional from which G₀W₀ starts.", "host's_gap_eV": 3.54, "levels": {"(+3/+2)": {"r²SCAN's_level_as_percent_of_HSE06's_gap": 32, "G₀W₀'s_level_above_its_valence_band_eV": 1.03, "as_percent_of_its_gap": 29, "steps": [{"from_charge": 3, "to_charge": 2, "G₀W₀'s_level_with_the_atoms_held_eV": 1.39, "r²SCAN's_relaxation_energy_eV": 0.49, "change_in_a_larger_supercell_eV": 0.14}]}}}}, "HSE06": {"method": {"name": "HSE06 supercell at one k-point, with the atoms relaxed from where r²SCAN left them after a search in PBEsol, and corrected for its size, with r²SCAN's changes of energy in a larger supercell of 140 atoms", "program": "Our DFT code, after the semilocal runs in VASP 6.6.1, with our own scripts for the search, the relaxations and the size correction", "known_error": "As it's run here, against 33 measured levels of 4d and 5d metals on a site (21 in Si or Ge), this method was 0.12 eV off on average, or 10% of the gap (32% at worst), and mostly too high, where guessing mid-gap is 26% off. Any that it didn't find in the gap (6) count as at its edge. That passed our mark. The tests of the method as it's run here weren't blind: the calculation, and our rules for which values count, were refined after results on those cases had been seen, though nothing was fitted to them."}, "values": {"host_band_gap_eV": 3.21, "stable_charges": [3, 2, 1, 0], "further_charges_may_be_stable": true, "transition_levels": [{"charges": "+3/+2", "above_valence_band_eV": 0.86, "below_conduction_band_eV": 2.36}, {"charges": "+2/+1", "above_valence_band_eV": 1.27, "below_conduction_band_eV": 1.95}, {"charges": "+1/0", "above_valence_band_eV": null, "below_conduction_band_eV": null}], "capture_of_a_carrier": {"charge_before": 2, "captures": "electron", "zero_phonon_line_eV": 1.95, "relaxation_energy_eV": 0.61, "mean_phonon_energy_meV": 87, "huang_rhys_factor": 7.1, "classical_barrier_to_nonradiative_capture_eV": 0.72, "emission_peak_if_radiative_eV": 1.33, "emission_width_at_300_K_eV": 0.56}}}, "DD-RSH-CAM": {"method": {"name": "DD-RSH-CAM supercell at one k-point, with the atoms relaxed from where r²SCAN left them after a search in PBEsol, and corrected for its size, with r²SCAN's changes of energy in a larger supercell of 140 atoms", "program": "Our DFT code, after the semilocal runs in VASP 6.6.1, with our own scripts for the search, the relaxations and the size correction", "known_error": "As it's run here, against 31 measured levels of 4d and 5d metals on a site (21 in Si or Ge), this method was 0.17 eV off on average, or 13% of the gap (32% at worst), and mostly too high, where guessing mid-gap is 25% off. Any that it didn't find in the gap (6) count as at its edge. That passed our mark. It gave no value for 2 more. The tests of the method as it's run here weren't blind: the calculation, and our rules for which values count, were refined after results on those cases had been seen, though nothing was fitted to them."}, "values": {"host_band_gap_eV": 3.63, "stable_charges": [3, 2, 1, 0], "further_charges_may_be_stable": true, "transition_levels": [{"charges": "+3/+2", "above_valence_band_eV": 1.16, "below_conduction_band_eV": 2.48}, {"charges": "+2/+1", "above_valence_band_eV": 1.51, "below_conduction_band_eV": 2.12}, {"charges": "+1/0", "above_valence_band_eV": null, "below_conduction_band_eV": null}], "capture_of_a_carrier": {"charge_before": 2, "captures": "electron", "zero_phonon_line_eV": 2.12, "relaxation_energy_eV": 0.65, "mean_phonon_energy_meV": 89, "huang_rhys_factor": 7.3, "classical_barrier_to_nonradiative_capture_eV": 0.83, "emission_peak_if_radiative_eV": 1.47, "emission_width_at_300_K_eV": 0.58}}}}, "formation_energy_from_the_elements_in_mid_gap": {"about": "The guest comes from its element at 0 K, and any atom that it replaces returns to its own, so no compound limits their chemical potentials. The Fermi level is in the middle of HSE06's gap, and each method has its own lowest charge there. The elements have r²SCAN's structures and magnetic orders in each method, but for weak moments and moves worth under 0.05 eV, and any change that r²SCAN found in a larger supercell is added in each. Unless it's noted otherwise, the r²SCAN and rev-vdW-DF2 values are VASP's, shifted by our DFT code's difference from it on single points in r²SCAN. The HSE06 value comes from the same code and supercells as its levels, with no dispersion forces. The rev-vdW-DF2 value comes from single points in VASP on r²SCAN's structures and spins, at each charge within 0.5 eV of the lowest in r²SCAN. HSE06's and rev-vdW-DF2's formation energies haven't been checked against measurements.", "r²SCAN": {"program": "VASP, shifted towards our DFT code", "charge": 1, "energy_eV": 1.84}, "HSE06": {"no_value": "It isn't settled in this method."}, "rev-vdW-DF2": {"program": "VASP, shifted towards our DFT code", "charge": 1, "energy_eV": 2.18}, "agreement": {"on_the_sign": "they agree", "spread_eV": 0.34, "spread_as_percent_of_the_mean_size": 17}}, "explaining_quantities": {"about": "These are for the first supercell, and the charges that came out stable, except those whose energy is only an estimate. Each functional relaxes from the last one's structure, and stops once it's predicted to gain under 8 meV more (16 in r²SCAN, after its first step), so distances may be a few hundredths of an Å off its own minimum, or still the last one's. One k-point can split bonds that should be equal, by as much as 6% for a soft centre in a narrow gap, and so a splitting of that size doesn't show a real distortion. A guest's move off its site may be false too. Orbitals are Kohn–Sham ones at the supercell's one k-point, which misses the band edges, and count from that functional's own valence-band top with no correction for the cell's charge, so they aren't transition levels. The nearest atoms needn't all be bonded.", "host_band_edges_on_r²SCAN's_structure_with_the_mean_potentials_aligned": {"r²SCAN": {"valence_band_top_eV": 0.0, "conduction_band_bottom_eV": 2.33}, "HSE06": {"valence_band_top_eV": -0.56, "conduction_band_bottom_eV": 2.65}}, "host_static_permittivity_in_r²SCAN_principal_values": [9.6, 9.6, 10.6], "r²SCAN": {"moments_and_shares": "within VASP's atomic spheres", "nearest_atoms_of_the_replaced_atom_Å": {"N": [1.95, 1.95, 1.95, 1.95]}, "by_charge": {"+3": {"nearest_atoms_Å": {"N": [1.87, 1.88, 1.88, 1.89]}, "guest_off_its_site_Å": 0.03, "largest_move_of_a_host_atom_Å": 0.12, "the_cell's_moment_μB": 0, "highest_filled_orbital": {"eV": -0.29, "percent_on_the_guest": 0}, "lowest_empty_orbital": {"eV": 1.36, "percent_on_the_guest": 66}}, "+2": {"nearest_atoms_Å": {"N": [1.93, 1.94, 1.94, 1.95]}, "guest_off_its_site_Å": 0.06, "largest_move_of_a_host_atom_Å": 0.08, "the_cell's_moment_μB": 1, "moment_on_the_guest_μB": 0.8, "highest_filled_orbital": {"eV": 0.97, "percent_on_the_guest": 65}, "lowest_empty_orbital": {"eV": 1.49, "percent_on_the_guest": 67}}, "+1": {"nearest_atoms_Å": {"N": [1.98, 1.99, 1.99, 2.03]}, "guest_off_its_site_Å": 0.08, "largest_move_of_a_host_atom_Å": 0.08, "the_cell's_moment_μB": 2, "moment_on_the_guest_μB": 1.61, "highest_filled_orbital": {"eV": 1.22, "percent_on_the_guest": 67}, "lowest_empty_orbital": {"eV": 3.15, "percent_on_the_guest": 33}}}}, "HSE06": {"moments_and_shares": "Hirshfeld's and Voronoi's, in our DFT code", "nearest_atoms_of_the_replaced_atom_Å": {"N": [1.95, 1.95, 1.95, 1.95]}, "by_charge": {"+3": {"nearest_atoms_Å": {"N": [1.85, 1.86, 1.86, 1.87]}, "guest_off_its_site_Å": 0.03, "largest_move_of_a_host_atom_Å": 0.13, "the_cell's_moment_μB": 0, "highest_filled_orbital": {"eV": -0.34, "percent_on_the_guest": 0}, "lowest_empty_orbital": {"eV": 2.33, "percent_on_the_guest": 51}}, "+2": {"nearest_atoms_Å": {"N": [1.9, 1.91, 1.92, 1.93]}, "guest_off_its_site_Å": 0.06, "largest_move_of_a_host_atom_Å": 0.08, "the_cell's_moment_μB": 1, "moment_on_the_guest_μB": 0.74, "highest_filled_orbital": {"eV": 0.84, "percent_on_the_guest": 50}, "lowest_empty_orbital": {"eV": 2.54, "percent_on_the_guest": 54}}, "+1": {"nearest_atoms_Å": {"N": [1.95, 1.96, 1.96, 2.01]}, "guest_off_its_site_Å": 0.08, "largest_move_of_a_host_atom_Å": 0.06, "the_cell's_moment_μB": 2, "moment_on_the_guest_μB": 1.51, "highest_filled_orbital": {"eV": 1.16, "percent_on_the_guest": 53}, "lowest_empty_orbital": {"eV": 4.08, "percent_on_the_guest": 15}}}}, "DD-RSH-CAM": {"moments_and_shares": "Hirshfeld's and Voronoi's, in our DFT code", "nearest_atoms_of_the_replaced_atom_Å": {"N": [1.95, 1.95, 1.95, 1.95]}, "by_charge": {"+3": {"nearest_atoms_Å": {"N": [1.84, 1.85, 1.85, 1.86]}, "guest_off_its_site_Å": 0.03, "largest_move_of_a_host_atom_Å": 0.14, "the_cell's_moment_μB": 0, "highest_filled_orbital": {"eV": -0.35, "percent_on_the_guest": 0}, "lowest_empty_orbital": {"eV": 3.03, "percent_on_the_guest": 50}}, "+2": {"nearest_atoms_Å": {"N": [1.9, 1.91, 1.91, 1.92]}, "guest_off_its_site_Å": 0.05, "largest_move_of_a_host_atom_Å": 0.08, "the_cell's_moment_μB": 1, "moment_on_the_guest_μB": 0.76, "highest_filled_orbital": {"eV": 0.74, "percent_on_the_guest": 47}, "lowest_empty_orbital": {"eV": 3.2, "percent_on_the_guest": 54}}, "+1": {"nearest_atoms_Å": {"N": [1.96, 1.97, 1.97, 2.01]}, "guest_off_its_site_Å": 0.07, "largest_move_of_a_host_atom_Å": 0.06, "the_cell's_moment_μB": 2, "moment_on_the_guest_μB": 1.55, "highest_filled_orbital": {"eV": 0.95, "percent_on_the_guest": 50}, "lowest_empty_orbital": {"eV": 4.62, "percent_on_the_guest": 10}}}}}, "structure": {"host": {"relaxed_in": "r²SCAN", "relaxed_by": "our DFT code", "cell": {"a": 3.184, "c": 5.184}, "sites": [["Ga", "2b", "1/3", "2/3", 0], ["N", "2b", "1/3", "2/3", 0.3768]], "starting_structure": "a calculated one from the Materials Project"}, "defect_in_r²SCAN": {"supercell_vectors_Å": [[9.552, 0.0, 0.0], [4.776, 8.272, 0.0], [0.0, 0.0, 10.369]], "the_16_nearest_atoms_from_the_guest_by_charge_Å": {"+3": [["N", 0.0, 0.0, 1.87], ["N", 1.56, -0.87, -0.59], ["N", 0.02, 1.79, -0.59], ["N", -1.56, -0.89, -0.58], ["N", 0.0, 0.0, -3.19], ["Ga", 1.61, -0.93, -2.66], ["Ga", -1.61, -0.93, -2.66], ["Ga", 0.0, 1.86, -2.66], ["Ga", -1.59, -2.83, 0.06], ["Ga", -3.25, 0.04, 0.06], ["Ga", 1.6, -2.84, 0.06], ["Ga", 3.26, 0.05, 0.06], ["Ga", -1.66, 2.81, 0.06], ["Ga", 1.67, 2.8, 0.06], ["Ga", 1.67, -0.96, 2.66], ["Ga", 0.0, 1.93, 2.66]], "+2": [["N", -1.6, -0.92, -0.55], ["N", 1.62, -0.87, -0.59], ["N", 0.05, 1.84, -0.6], ["N", 0.0, 0.0, 1.95], ["N", 0.01, 0.01, -3.16], ["Ga", -1.6, -0.92, -2.61], ["Ga", 1.63, -0.92, -2.61], ["Ga", 0.02, 1.87, -2.61], ["Ga", -1.58, -2.81, 0.08], ["Ga", -3.23, 0.05, 0.08], ["Ga", 1.62, -2.8, 0.07], ["Ga", -1.61, 2.81, 0.07], ["Ga", 3.26, 0.05, 0.08], ["Ga", 1.66, 2.8, 0.08], ["Ga", 1.64, -0.94, 2.67], ["Ga", 0.01, 1.89, 2.67]], "+1": [["N", -1.65, -0.95, -0.58], ["N", 1.66, -0.94, -0.57], ["N", 0.01, 1.91, -0.57], ["N", 0.01, 0.0, 2.03], ["N", 0.0, 0.0, -3.11], ["Ga", 0.01, 1.87, -2.55], ["Ga", 1.63, -0.93, -2.55], ["Ga", -1.62, -0.93, -2.56], ["Ga", -3.22, 0.02, 0.1], ["Ga", -1.59, -2.8, 0.1], ["Ga", 1.62, -2.79, 0.1], ["Ga", -1.61, 2.8, 0.1], ["Ga", 3.23, 0.02, 0.1], ["Ga", 1.63, 2.79, 0.1], ["Ga", -1.61, -0.93, 2.69], ["Ga", 1.62, -0.93, 2.69]]}}}, "notes": {"on all the methods": ["Charges from +3 to −1 were calculated, in a supercell of 72 atoms whose images lie 9.6 Å apart. There, at one mean-value k-point, away from Γ, VASP relaxed 36 defect structures with PBEsol, and then, with r²SCAN, the best at each charge that the defect held. A relaxation stops, often at its first step in the second functional, once it is predicted to gain under 4 meV more in the first or 8 meV in the second (16 after its first step), and that gain is counted. One that runs out of steps may have up to 50 meV left. The size correction (after Kumagai and Oba) uses a static permittivity of 9.6 to 10.6 by axis. Of the structures in PBEsol, 16 began from random distortions, at charges of +3, +2, +1 and 0. Where PBEsol left other forms near the best there, the lowest few were relaxed in r²SCAN too. That stage found no clearly lower state that is counted.", "Only the nearest neighbours are listed, so longer bonds may be left out.", "Every value leaves out spin–orbit coupling, which in r²SCAN hardly changes the host's gap.", "The host was relaxed with its symmetry kept. On a coarser k-mesh that both codes took, VASP's gap with the supercell's PAW files differs from our DFT code's in HSE06 by −0.009 eV (−0.3%), and in DD-RSH-CAM by −0.003 eV (−0.1%).", "DD-RSH-CAM's share of exact exchange comes from the electronic permittivity in r²SCAN, and wasn't made self-consistent. Fitted to the screening in the random-phase approximation on r²SCAN's bands, its inverse range is 1.44 Å⁻¹.", "The search can still miss a lower structure. In 91 settled defects of a random sample, twelve further random starting structures at each charge that they held lowered the least energy at some Fermi level by over 0.1 eV in 11, in r²SCAN's first supercell. The median of those falls was 0.4 eV (17% of the gap), and the largest 1.9 eV. Counting unstable charges too, 27 of 424 states fell by over 0.1 eV. This record's values include no such further random structures.", "To scale any error here, 0.1 eV is 3.1% of this crystal's gap in HSE06. The tests and other runs of ours that the methods' notes cite mostly used earlier builds of the programs."], "on r²SCAN": ["Aligned by the mean electrostatic potential, HSE06's valence-band top lies 0.56 eV below r²SCAN's, and its conduction-band bottom 0.32 eV above r²SCAN's, whose gap is 2.33 eV with the supercell's settings. Unless it is said below, a deep level stays put while those edges move, so its depth changes by that edge's shift.", "With r²SCAN, VASP also relaxed the states that are stable or nearly so in a larger supercell, of 140 atoms whose images lie 12.2 Å apart, and corrected them likewise. That changed their energies by −0.03 eV at +3, +0.10 eV at +2, +0.09 eV at +1 and +0.11 eV at 0. The results include those changes, while the structures and the relaxation that follows a capture are the first cell's. Any other charge takes the change of the nearest one that was repeated. Counting from the valence-band top, the first cell alone gave (+3/+2) at 0.88 eV; (+2/+1) at 1.42 eV; (+1/0) not settled. A still larger cell might move (+3/+2) by up to as much again, either way.", "The level (+1/0) isn't given: a further electron may well be held like the one before it, but this method can't show how deeply. It isn't known whether the defect can turn negative.", "At a charge of +3, it has 4 N at 1.88 Å, where Ga had 4 N at 1.95 Å. At a charge of +2, with one unpaired electron and 84% of the atoms' spin on one Mo, it has 4 N at 1.94 Å, where Ga had 4 N at 1.95 Å. At a charge of +1, with two unpaired electrons and 87% of the atoms' spin on one Mo, it has 4 N at 1.98 to 2.03 Å, where Ga had 4 N at 1.95 Å.", "The atoms then move, by 1.0 amu^½ Å in mass-weighted distance, and give 0.51 eV to phonons, so the emission peaks at 1.30 eV. Of that relaxation, 0.16 eV is the correction for the cell's size, mostly for the ions' polarisation beyond it. The motion and its forces are only those within the cell. By the forces that set off that motion, the phonons' mean energy is 79 meV, and so the Huang–Rhys factor is 6.5. That makes the band 0.47 eV wide at half its height in the cold, and 0.50 eV at 300 K. The two states' parabolas cross 0.82 eV up, which is the classical barrier to capture without light. Any error in HSE06's gap passes into these energies. Stiff modes rule the phonons' mean energy, so the Huang–Rhys factor is a lower bound. This isn't the light of a transition within Mo's own d or f shells, which wasn't calculated. In our tests of an earlier version of this method in GaN, emission peaks were 0.15 to 0.9 eV too low, or 4 to 26% of its gap.", "Where Mo has a partly filled d or f shell, its levels are less sure, since r²SCAN misplaces such a shell. At a charge of −1 a state with two unpaired electrons lay lowest in PBEsol, but had some of its charge in a band. So the one that was kept, with no unpaired electrons, may be an excited state, and that charge more stable than it seems.", "These further numbers aren't settled. By r²SCAN's own states, at +3, +2, +1, 0 and −1, (+1/0) lies 0.26 eV inside the conduction band.", "These numbers aren't settled, and are only for information. With the Fermi level at the valence-band top, the formation energy came out at 3.32 eV or less at a charge of 0. A bound isn't a run's energy, but that of the next charge with a weakly bound carrier added.", "No formation energy is given at a charge of −1, where the spin that lay lowest in PBEsol had some of its charge in a band, so that the one that was kept may be an excited state.", "N₂ is taken as no richer than at 1000 K and 1 bar, and all else is at 0 K. With the Fermi level less than 0.76 eV above the valence-band top its energy is below zero, so it would form until it had pushed the Fermi level back.", "The size correction reaches 2.1 eV in the first supercell, so the energy at a charge of +3 is less sure. HSE06 often makes so wide a gap too narrow, by a few tenths of an eV or, in the widest, by over 2 eV, so levels may lie further from one edge or both than is given, and one just inside the true gap may be missed. The edges' error also passes into the formation energies of charged states, and of those with a shallow or localised carrier.", "The chemical potentials rest on energies at 0 K in r²SCAN, by our DFT code, of the elements, the host and any competing phases, each relaxed within its symmetry and searched for lower magnetic states in small cells. Those phases were picked from lists of known and predicted crystals by earlier calculations and learned potentials' estimates, so one may have been missed. Unmeasured cells that seem to be only the host with a little of the guest weren't counted."], "on HSE06": ["Our DFT code then relaxed the perfect cell and six of the defect's structures in HSE06, on the same lattice. The perfect cell's atoms hardly moved. The valence-band top and the gap of 3.21 eV are HSE06's by our DFT code for the crystal's own cell, whose atoms were relaxed likewise, but on a k-mesh and with its symmetry kept. That hardly changed the gap.", "At each structure's end our DFT code searched for a lower electronic state, with the net spin free. The atoms were held in that search, so it can miss a state that is lower only once they have moved. For the states that count it found none more than 0.03 eV lower.", "With r²SCAN, VASP also relaxed the states that are stable or nearly so in a larger supercell, of 140 atoms whose images lie 12.2 Å apart, and corrected them likewise. That changed their energies by −0.03 eV at +3, +0.10 eV at +2, +0.09 eV at +1 and +0.11 eV at 0. HSE06 wasn't run in that cell, and its energies at those charges are given the same changes. A still larger cell might move a level by up to as much again, either way. Any other charge takes the change of the nearest one that was repeated.", "As the Fermi level rises through the gap, the defect's charge goes from +3 to +2, then +1, then 0. (+3/+2) lies 0.86 eV above the valence-band top and 2.36 eV below the conduction-band bottom. (+2/+1) lies 1.27 eV above the valence-band top and 1.95 eV below the conduction-band bottom. (+1/0) isn't settled: at a charge of 0, a further electron may well be held like the one before it, but this method can't show by how much. It isn't known whether the defect can turn negative.", "Counting from the valence-band top, the study from r²SCAN's energies, in the same gap, has (+3/+2) at 1.02 eV; (+2/+1) at 1.40 eV; (+1/0) not settled.", "At a charge of +3, it has 4 N at 1.86 Å, where Ga had 4 N at 1.95 Å. At a charge of +2, with one unpaired electron and 74% of the atoms' spin on one Mo, it has 4 N at 1.90 to 1.93 Å, where Ga had 4 N at 1.95 Å. At a charge of +1, with two unpaired electrons and 75% of the atoms' spin on one Mo, it has 4 N at 1.95 to 2.01 Å, where Ga had 4 N at 1.95 Å.", "The defect's own relaxation in HSE06 gained 0.04 eV at +3, 0.03 eV at +2, 0.02 eV at +1, 0.02 eV at 0 and 0.06 eV at −1.", "At a charge of +2 the defect can capture an electron from the conduction-band bottom, which frees 1.95 eV. The atoms then move, by 1.1 amu^½ Å in mass-weighted distance, and give 0.61 eV to phonons, so the emission peaks at 1.33 eV. Of that relaxation, 0.16 eV is the correction for the cell's size, mostly for the ions' polarisation beyond it. The motion and its forces are only those within the cell. By the forces that set off that motion, the phonons' mean energy is 87 meV, and so the Huang–Rhys factor is 7.1. That makes the band 0.54 eV wide at half its height in the cold, and 0.56 eV at 300 K. The two states' parabolas cross 0.72 eV up, which is the classical barrier to capture without light. Any error in HSE06's gap passes into these energies. Stiff modes rule the phonons' mean energy, so the Huang–Rhys factor is a lower bound. This isn't the light of a transition within Mo's own d or f shells, which wasn't calculated. This hybrid's light, as it's calculated here, wasn't checked against measurement.", "Where Mo has a partly filled d or f shell, its levels are less sure, since its starting structures and spins come from semilocal functionals, and a hybrid too can misplace such a shell.", "These further numbers aren't settled. By HSE06's own states, at +3, +2, +1, 0 and −1, (+1/0) lies 0.14 eV inside the conduction band.", "HSE06 often makes so wide a gap too narrow, by a few tenths of an eV or, in the widest, by over 2 eV, so levels may lie further from one edge or both than is given, and one just inside the true gap may be missed."], "on DD-RSH-CAM": ["Our DFT code then relaxed the perfect cell and six of the defect's structures in DD-RSH-CAM, on the same lattice. The perfect cell's atoms hardly moved. The valence-band top and the gap of 3.63 eV are DD-RSH-CAM's by our DFT code for the crystal's own cell, whose atoms were relaxed likewise, but on a k-mesh and with its symmetry kept. That hardly changed the gap. DD-RSH-CAM's share of exact exchange falls from 100% at short range to 18% at long range, which is the inverse of the crystal's electronic permittivity, and is half way between at 0.3 Å.", "At each structure's end our DFT code searched for a lower electronic state, with the net spin free. The atoms were held in that search, so it can miss a state that is lower only once they have moved. At a charge of −1 the state that counts is that search's, with four unpaired electrons, and lies 0.28 eV below the state with no net spin from which the search began, which is part of its gain on relaxing.", "With r²SCAN, VASP also relaxed the states that are stable or nearly so in a larger supercell, of 140 atoms whose images lie 12.2 Å apart, and corrected them likewise. That changed their energies by −0.03 eV at +3, +0.10 eV at +2, +0.09 eV at +1 and +0.11 eV at 0. DD-RSH-CAM wasn't run in that cell, and its energies at those charges are given the same changes. A still larger cell might move a level by up to as much again, either way. Any other charge takes the change of the nearest one that was repeated.", "As the Fermi level rises through the gap, the defect's charge goes from +3 to +2, then +1, then 0. (+3/+2) lies 1.16 eV above the valence-band top and 2.48 eV below the conduction-band bottom. (+2/+1) lies 1.51 eV above the valence-band top and 2.12 eV below the conduction-band bottom. (+1/0) isn't settled: at a charge of 0, a further electron may well be held like the one before it, but this method can't show by how much. It isn't known whether the defect can turn negative.", "Counting from the valence-band top, the study from r²SCAN's energies, in HSE06's gap of 3.2 eV, has (+3/+2) at 1.02 eV; (+2/+1) at 1.40 eV; (+1/0) not settled.", "At a charge of +3, it has 4 N at 1.85 Å, where Ga had 4 N at 1.95 Å. At a charge of +2, with one unpaired electron and 76% of the atoms' spin on one Mo, it has 4 N at 1.90 to 1.92 Å, where Ga had 4 N at 1.95 Å. At a charge of +1, with two unpaired electrons and 77% of the atoms' spin on one Mo, it has 4 N at 1.96 to 2.01 Å, where Ga had 4 N at 1.95 Å.", "The defect's own relaxation in DD-RSH-CAM gained 0.07 eV at +3, 0.05 eV at +2, 0.03 eV at +1, 0.02 eV at 0 and 0.35 eV at −1.", "At a charge of +2 the defect can capture an electron from the conduction-band bottom, which frees 2.12 eV. The atoms then move, by 1.1 amu^½ Å in mass-weighted distance, and give 0.65 eV to phonons, so the emission peaks at 1.47 eV. Of that relaxation, 0.17 eV is the correction for the cell's size, mostly for the ions' polarisation beyond it. The motion and its forces are only those within the cell. By the forces that set off that motion, the phonons' mean energy is 89 meV, and so the Huang–Rhys factor is 7.3. That makes the band 0.57 eV wide at half its height in the cold, and 0.58 eV at 300 K. The two states' parabolas cross 0.83 eV up, which is the classical barrier to capture without light. Any error in DD-RSH-CAM's gap passes into these energies. Stiff modes rule the phonons' mean energy, so the Huang–Rhys factor is a lower bound. This isn't the light of a transition within Mo's own d or f shells, which wasn't calculated. This hybrid's light, as it's calculated here, wasn't checked against measurement.", "Where Mo has a partly filled d or f shell, its levels are less sure, since its starting structures and spins come from semilocal functionals, and a hybrid too can misplace such a shell.", "These further numbers aren't settled. By DD-RSH-CAM's own states, at +3, +2, +1, 0 and −1, (+1/0) lies 0.17 eV inside the conduction band."]}, "run_times": ["HSE06 single point, with a search for lower states, in our DFT code (72 atoms): 183 s on 8 vCPUs (AMD EPYC).", "HSE06 relaxation, with a search for lower states, in our DFT code (72 atoms): 93 s on 8 vCPUs (AMD EPYC).", "HSE06 band edges of the host in our DFT code (4 atoms): 6 s on 16 vCPUs (AMD EPYC).", "HSE06 relaxation of the host's own cell in our DFT code (4 atoms): 14 s on 8 vCPUs (Intel Xeon).", "HSE06 band edges of the host in our DFT code (4 atoms): 13 s on 8 vCPUs (AMD EPYC).", "HSE06 relaxation, with a search for lower states, in our DFT code, 6 runs (72 atoms): 18 to 58 s each on one H200.", "DD-RSH-CAM single point, with a search for lower states, in our DFT code (72 atoms): 326 s on 8 vCPUs (AMD EPYC).", "DD-RSH-CAM relaxation, with a search for lower states, in our DFT code (72 atoms): 157 s on 8 vCPUs (AMD EPYC).", "DD-RSH-CAM band edges of the host in our DFT code (4 atoms): 7 s on 16 vCPUs (AMD EPYC).", "DD-RSH-CAM relaxation of the host's own cell in our DFT code (4 atoms): 15 s on 8 vCPUs (AMD EPYC).", "DD-RSH-CAM band edges of the host in our DFT code (4 atoms): 21 s on 8 vCPUs (Intel Xeon).", "DD-RSH-CAM relaxation, with a search for lower states, in our DFT code, 6 runs (72 atoms): 28 to 81 s each on one H200.", "HSE06 single point, with a search for lower states, in our DFT code (72 atoms): 16 s on one H200.", "DD-RSH-CAM single point, with a search for lower states, in our DFT code (72 atoms): 22 s on one H200.", "HSE06 single point of a reference in our DFT code, 2 runs (1 to 4 atoms): 38 to 58 s each on 8 vCPUs (AMD EPYC, Intel Xeon).", "r²SCAN single point, with a search for lower states, in our DFT code, 4 runs (72 atoms): 37 to 128 s each on 8 vCPUs (AMD EPYC, Intel Xeon).", "r²SCAN single point of a reference in our DFT code, 2 runs (1 to 4 atoms): 4 to 13 s each on 8 vCPUs (AMD EPYC, Intel Xeon).", "G₀W₀ of the host in our DFT code (4 atoms): 4 s on 32 vCPUs (AMD EPYC).", "G₀W₀ of a doped supercell in our DFT code (72 atoms): 64 s on 16 vCPUs (Intel Xeon)."]}